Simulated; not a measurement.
{"formula": "Ir3PtGe4", "space_group": "Pm", "property": "optical response and colour of a metal", "method": {"name": "r²SCAN", "program": "dft", "known_error": "In our tests on 21 metals, its reflectance near 633 nm missed the measured one by 4 percentage points in the median, but by 19 to 28 in copper, TiN and AuAl₂, and in an earlier test by 38 in VN."}, "notes": ["The spectrum is that of independent particles, without local fields or spin–orbit coupling. The free electrons' damping isn't calculated, but taken as 0.1 eV. The transitions between bands are smeared by 0.1 eV, and their lifetimes, which would smooth peaks and dips, are left out.", "A reflectance is a flat surface's at normal incidence, and the colour is that of its mirror reflection in daylight. They and ε are means over polarisations. The film is free-standing and has that mean ε, and the sunlight is AM1.5G. The sphere is far smaller than the wavelength, and a value for a range is a mean over photon energy.", "The lowest plasmon is taken as the first energy at which ε₁ rises through zero with an ε₂ under 2, or under 5 if that zero is sharp. The strongest peak of energy loss can lie far higher. Over 8 eV ε₁ often grazes zero, so the plasmon can be many eV wide, and another zero could have counted. Its energy hasn't been tested against measurement."], "structure": {"cell": {"a": 5.572, "b": 3.597, "c": 6.293, "beta": 90.3}, "sites": [["Ir", "1a", 0, 0, 0], ["Ir", "1a", 0.5003, 0, 0.086], ["Ir", "1b", -0.0032, 0.5, 0.5906], ["Pt", "1b", 0.4982, 0.5, 0.4994], ["Ge", "1a", 0.3033, 0, 0.7192], ["Ge", "1a", 0.8184, 0, 0.3689], ["Ge", "1b", 0.1861, 0.5, 0.2139], ["Ge", "1b", 0.696, 0.5, 0.8794]], "relaxed_in": "r²SCAN", "starting_structure": "a calculated one from the Open Quantum Materials Database"}, "values": {"unscreened_plasma_energy_of_free_electrons_eV": 4.02, "least_unscreened_plasma_energy_over_polarisations_eV": 2.39, "polarisation_of_plasmon_and_onset": "in the direction in which the crystal conducts best", "lowest_plasmon_eV": 20.95, "interband_onset_eV": null, "reflectance_percent": {"450 nm": 47, "550 nm": 46, "633 nm": 47, "650 nm": 47}, "permittivity_at_633_nm": {"ε1": 11, "ε2": 17}, "interband_ε2": {"0.5 eV": 18, "0.75 eV": 12, "1 eV": 8.2, "1.25 eV": 9.2, "1.5 eV": 11, "2 eV": 17, "3 eV": 15, "5 eV": 12}, "colour_CIELAB": {"L*": 74, "a*": 1, "b*": -1, "C*": 1}, "sunlight_absorbed_by_an_opaque_piece_percent": 53, "daylight_through_a_10_nm_film_percent": 26, "width_of_hyperbolic_range_eV": 0.06, "absorption_of_a_small_sphere_in_water_um2_per_um3": {"400 to 700 nm": 9.7, "700 to 1350 nm": 5.1}, "mean_interband_ε2_from_800_to_2500_nm": 11}, "ground_state": {"method": "r²SCAN", "program": "dft", "energy_above_hull_meV_per_atom": 0, "magnetic_order": "none"}, "notes_on_the_results": {"notes": ["The free electrons' plasma energy is 4.02 eV (5.6 along b, 3.4 along c and 2.4 along a). The plasmon is given for light polarised in the direction in which the crystal conducts best. That polarisation's ε₁ first rises through zero at 1.18 eV, but with an ε₂ of 11 that is too damped to count as a plasmon. The lowest zero that is sharp, or has little loss, is the plasmon at 20.95 eV.", "Up to 8 eV, the mean ε₂ of the transitions between bands has a local peak of 17 at 1.9 eV. For light polarised in the direction in which the crystal conducts best, the ε₂ of the transitions between bands is already over 1 at 0.3 eV, the lowest energy that is looked at, so no onset is given. A clear window, in which it stays under 1 just above the plasmon, is looked for only where the plasmon lies under 5 eV.", "At 633 nm, by axis, ε is 6.2 + 24i along b, 11 + 18i at 6° from c and 16 + 10i nearly perpendicular to the bc plane. Depending on the polarisation, the reflectance runs from 41 to 53%, a contrast of 12 points.", "Between 0.5 and 5 eV, a small sphere of it in water absorbs with its most prominent peak at 1.10 eV, where its cross-section for each volume is 6.4 μm² per μm³ and ε is −4.3 + 11i for the polarisation that absorbs most. By 5 eV that cross-section has risen further, to 35. The sphere's plasmon needs ε₁ near −3.5 and a small ε₂.", "From 0.93 eV to 0.99 eV the crystal is hyperbolic: ε₁ is negative for one polarisation and positive for another, and in both larger in size than ε₂. The loss matters least at 0.96 eV, where ε is −14 + 11i along b and 8.1 + 6.8i along a. Its lower end is set by the positive ε₁, and just beyond it ε is 7.1 + 7.1i along a. Its upper end is set by the negative ε₁, and just beyond it ε is −11 + 11i along b."]}, "run_times": {"this_property": ["r²SCAN single point with independent-particle optics (8 atoms, 480 k-points, 240-point k-mesh for the optics, 123 bands, k·p interpolation between the k-points): 2.2 min on 4 vCPUs (AMD EPYC)."]}}